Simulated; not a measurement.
{"material": "amorphous SiO₂/largely crystalline HfO₂ with an oxide layer of 75% Ce and 25% V", "family": "dipole layers between amorphous silica and largely crystalline hafnia", "design": {"dopant": "V", "codopant": "Ce", "share": 75}, "added_cations_1e14_per_cm2": {"Ce": 5.44, "V": 1.81}, "method": "Learned potentials made this structure. NEP89 quenched the two films, and PET-MAD relaxed them, and then, with every mass set to 25 u, melted the middle of the stack at 5000 K, held it at 3200 K for 4.5 ps, cooled it to 1400 K in 9 ps and then to 100 K, and relaxed it. r²SCAN at 500 eV (PAW, Γ point, dipole correction) then relaxed it for up to 12 steps, towards 0.12 eV/Å. Atoms tagged 0 stayed where the potentials put them, and those tagged 2 moved as one body. The undoped stacks' and crystalline oxides' values were calculated beforehand in the DFT code, with the same PAW files. A threshold shift is the vacuum step of a blank, which is the same stack with a layer of HfO₂, less this stack's.", "check_against_measurements": "This method missed its check: for six elements, differences between mean shifts were 0.32 V off, where 0.25 was allowed and predicting no change gives 0.44. That supports a large change's direction, and not its size. The other quantities are unchecked. No measured shift was compared for Ce. No measured shift was compared for V.", "limits": "There is no silicon channel, gate metal or fixed charge, and the layer was put at the interface by hand. The potentials have no explicit long-range electrostatics. PET-MAD's energies favour large dipoles more than r²SCAN's do, so it probably exaggerates differences between layers. The slab's free faces can set its gap. The melt's height is fixed by an assumed volume for each oxide, which the added thickness mostly repeats.", "note": "This is one small glass. Its step scatters from glass to glass by 0.6 to 1.2 V, depending on the layer, so only the mean of many is a prediction. A state's shares are as the DFT code divides it among the atoms, and another division would give other shares.", "zero_of_the_shifts": "The blank only adds HfO₂ to HfO₂, which should shift nothing, yet its vacuum step lies 0.26 ± 0.05 V from that of the stack with no layer, for an unknown cause. So the zero of these shifts is unsure by about that much, and those from the blank were mostly more negative than the measured ones.", "threshold_shift_of_all_cells_V": {"mean": -0.461, "standard_error": 0.061, "cells": 122, "mean_from_the_stack_with_no_layer": -0.198}, "r2SCAN": {"vacuum_step_hafnia_less_silica_eV": -1.068, "slab_gap_eV": 1.558, "highest_filled_state_shares": {"O": 0.92, "Si": 0.0, "Hf": 0.05, "Ce": 0.03, "V": 0.0}, "lowest_empty_state_shares": {"O": 0.03, "Si": 0.0, "Hf": 0.0, "Ce": 0.97, "V": 0.0}, "threshold_shift_V": -0.221, "largest_force_left_eV_per_angstrom": 0.758, "dopants": {"Ce": {"effective_coordination_number": 4.93, "oxygen_bond_angstrom": 2.215, "share_of_its_oxygens_on_Si": 0.41, "share_of_its_oxygens_on_Hf": 0.67}, "V": {"effective_coordination_number": 3.98, "oxygen_bond_angstrom": 1.728, "share_of_its_oxygens_on_Si": 0.11, "share_of_its_oxygens_on_Hf": 0.78}}, "Si_O_Si_bridges": 42, "oxygens_on_one_Si": 13, "O_O_bonds": 0}, "structure_from_the_learned_potentials": {"cell_angstrom": [10.5, 10.5, 29.0], "elements": "O O O Si O Si Si Si Si O O O Si O O Si O O Si O Si O O Si O Si O Si O Si O O O O O Si O O Si O Si O O O O O O Si O O O O O O O Si O Si Si Si Si O Si O O O O O Si O O O O Hf O Hf Hf O O O O O O O O O Hf Hf O O O Hf O Hf O O O O Hf O Hf O O O Hf O Hf Hf O O O O Hf Hf Hf O Hf Hf O Hf O O O Hf Hf Hf O O O Hf O Hf O O O O O O O O Hf O O O O O O Ce O O O Ce Ce O O Ce O O Ce O O O O O O Ce O V V", "tags": "1010011110010111110000110000100011111101010100100001000111101011010101002212212212222111212111222221221121112122122111121111221212211121211112221111111111111111111111111", "positions_angstrom": [[2.933, 5.316, 9.933], [8.64, 5.703, 7.341], [2.046, 9.763, 8.922], [5.654, 4.928, 6.531], [6.681, 10.021, 8.641], [6.092, 0.996, 8.905], [0.189, 6.144, 12.749], [2.701, 6.371, 11.17], [1.649, 4.826, 9.045], [6.353, 4.644, 7.978], [8.553, 8.902, 7.223], [3.807, 4.289, 16.032], [1.719, 0.686, 8.322], [7.77, 0.611, 11.851], [7.324, 6.09, 11.466], [8.464, 1.037, 10.428], [4.932, 0.792, 10.04], [9.657, 2.011, 10.796], [2.967, 1.622, 5.753], [2.766, 3.223, 5.442], [8.082, 9.222, 8.72], [2.188, 3.916, 7.811], [8.113, 7.826, 9.574], [0.693, 2.534, 10.638], [8.873, 7.211, 5.194], [7.969, 4.474, 8.188], [9.904, 9.843, 5.182], [2.728, 4.519, 6.396], [0.791, 7.195, 13.832], [0.227, 0.651, 5.723], [0.451, 7.987, 6.563], [4.494, 1.259, 5.26], [5.828, 3.911, 11.083], [9.016, 10.27, 9.576], [8.225, 4.423, 9.77], [2.816, 8.394, 9.144], [1.505, 1.612, 9.611], [5.757, 9.428, 11.85], [8.563, 2.838, 5.8], [1.574, 5.568, 12.069], [8.208, 5.837, 5.77], [7.302, 1.81, 9.608], [2.876, 1.287, 7.347], [3.301, 10.017, 11.767], [8.455, 3.114, 7.414], [5.592, 3.574, 5.666], [10.035, 4.881, 13.51], [9.53, 8.482, 6.009], [0.432, 0.506, 7.339], [6.58, 5.996, 5.723], [1.726, 0.815, 5.061], [2.088, 7.655, 10.384], [4.114, 5.325, 6.657], [0.811, 6.047, 8.35], [7.326, 1.817, 5.385], [8.375, 7.255, 11.09], [3.745, 6.812, 12.307], [4.56, 9.868, 10.79], [7.243, 9.698, 12.493], [1.43, 6.865, 7.098], [5.4, 4.117, 16.349], [1.761, 5.754, 5.947], [7.341, 4.48, 11.167], [0.62, 3.991, 9.945], [8.563, 4.352, 5.114], [0.676, 6.96, 17.892], [5.712, 1.647, 7.498], [3.994, 3.868, 13.174], [5.797, 2.002, 5.927], [9.85, 6.707, 11.476], [2.737, 7.598, 7.728], [9.898, 2.016, 5.419], [8.017, 3.272, 22.126], [9.49, 10.271, 23.51], [9.299, 4.144, 19.708], [9.492, 3.271, 23.51], [1.653, 8.521, 22.407], [1.397, 1.345, 20.322], [0.286, 5.019, 23.878], [2.766, 6.771, 22.123], [7.286, 9.814, 14.065], [5.487, 6.773, 21.929], [8.345, 1.522, 23.939], [3.094, 5.021, 23.937], [8.015, 6.774, 22.127], [3.047, 1.604, 16.417], [7.715, 8.544, 18.67], [4.964, 6.963, 19.995], [0.286, 8.522, 23.881], [1.288, 9.976, 17.993], [5.486, 10.272, 21.929], [5.108, 0.059, 19.945], [5.363, 3.296, 17.811], [0.116, 6.857, 19.769], [0.24, 3.27, 21.922], [5.534, 1.521, 23.886], [2.768, 3.272, 22.122], [8.346, 8.524, 23.939], [4.24, 3.27, 23.513], [9.447, 1.507, 19.772], [6.903, 1.523, 22.414], [3.093, 1.522, 23.936], [7.345, 8.354, 16.547], [0.497, 2.323, 17.629], [6.905, 5.022, 22.413], [8.958, 10.207, 17.936], [8.324, 10.009, 15.772], [4.612, 3.444, 19.724], [0.237, 10.27, 21.924], [4.934, 9.521, 15.732], [0.238, 6.772, 21.924], [8.346, 5.024, 23.938], [0.925, 0.669, 16.098], [6.901, 8.523, 22.416], [1.655, 5.02, 22.407], [7.018, 0.954, 16.407], [2.099, 3.437, 16.748], [0.026, 10.304, 19.681], [5.909, 5.635, 16.084], [4.237, 10.271, 23.514], [3.315, 7.876, 17.579], [4.009, 1.644, 20.157], [1.1, 5.106, 20.26], [5.396, 7.595, 16.415], [1.654, 1.522, 22.407], [9.491, 6.772, 23.51], [3.945, 8.713, 20.079], [5.535, 5.021, 23.883], [9.378, 8.636, 19.934], [4.238, 6.77, 23.513], [5.489, 3.271, 21.929], [4.952, 1.049, 15.911], [4.69, 0.919, 13.952], [6.617, 8.388, 20.385], [3.093, 8.521, 23.935], [1.438, 8.525, 20.122], [0.285, 1.522, 23.878], [2.565, 3.484, 18.716], [5.912, 7.231, 18.289], [7.788, 4.03, 17.63], [0.697, 3.075, 19.626], [2.765, 10.272, 22.123], [8.014, 10.272, 22.126], [5.533, 8.521, 23.888], [3.831, 10.334, 18.231], [1.129, 2.562, 12.177], [9.625, 1.036, 15.065], [1.133, 7.594, 16.01], [10.224, 9.218, 15.875], [3.988, 5.298, 20.0], [8.217, 8.518, 12.066], [3.038, 5.452, 14.128], [3.676, 9.29, 13.772], [4.335, 8.737, 9.634], [5.849, 2.985, 15.242], [10.032, 2.759, 13.617], [1.546, 5.278, 15.791], [8.662, 6.561, 18.811], [7.811, 1.632, 18.425], [6.622, 4.946, 20.118], [6.584, 1.645, 20.228], [7.87, 3.554, 12.424], [3.768, 7.308, 15.035], [2.084, 9.854, 15.017], [1.125, 2.532, 15.052], [5.626, 2.742, 12.874], [6.49, 10.206, 18.574], [2.799, 9.092, 18.632], [8.022, 4.932, 19.004]]}, "structure_after_r2SCAN": {"cell_angstrom": [10.5, 10.5, 29.0], "elements": "O O O Si O Si Si Si Si O O O Si O O Si O O Si O Si O O Si O Si O Si O Si O O O O O Si O O Si O Si O O O O O O Si O O O O O O O Si O Si Si Si Si O Si O O O O O Si O O O O Hf O Hf Hf O O O O O O O O O Hf Hf O O O Hf O Hf O O O O Hf O Hf O O O Hf O Hf Hf O O O O Hf Hf Hf O Hf Hf O Hf O O O Hf Hf Hf O O O Hf O Hf O O O O O O O O Hf O O O O O O Ce O O O Ce Ce O O Ce O O Ce O O O O O O Ce O V V", "tags": "1010011110010111110000110000100011111101010100100001000111101011010101002212212212222111212111222221221121112122122111121111221212211121211112221111111111111111111111111", "positions_angstrom": [[2.846, 5.253, 10.019], [8.64, 5.703, 7.341], [1.993, 9.756, 8.927], [5.654, 4.928, 6.531], [6.681, 10.021, 8.641], [6.095, 1.0, 8.888], [0.114, 6.569, 12.73], [2.668, 6.38, 11.187], [1.615, 4.812, 9.042], [6.353, 4.644, 7.978], [8.553, 8.902, 7.223], [3.646, 4.984, 16.462], [1.719, 0.686, 8.322], [7.832, 0.569, 11.798], [7.297, 6.095, 11.441], [8.482, 1.03, 10.389], [4.854, 0.871, 9.922], [9.645, 2.036, 10.752], [2.967, 1.622, 5.753], [2.766, 3.223, 5.442], [8.082, 9.222, 8.72], [2.188, 3.916, 7.811], [7.997, 7.878, 9.608], [0.68, 2.549, 10.612], [8.873, 7.211, 5.194], [7.969, 4.474, 8.188], [9.904, 9.843, 5.182], [2.728, 4.519, 6.396], [0.56, 7.849, 13.636], [0.227, 0.651, 5.723], [0.451, 7.987, 6.563], [4.494, 1.259, 5.26], [5.775, 3.966, 11.086], [9.046, 10.271, 9.534], [8.214, 4.411, 9.766], [2.799, 8.404, 9.136], [1.507, 1.631, 9.596], [5.546, 9.745, 11.917], [8.563, 2.838, 5.8], [1.502, 5.838, 12.222], [8.208, 5.837, 5.77], [7.296, 1.807, 9.607], [2.876, 1.287, 7.347], [3.122, 10.285, 11.647], [8.455, 3.114, 7.414], [5.592, 3.574, 5.666], [9.802, 5.431, 13.537], [9.53, 8.482, 6.009], [0.432, 0.506, 7.339], [6.58, 5.996, 5.723], [1.726, 0.815, 5.061], [2.084, 7.65, 10.363], [4.114, 5.325, 6.657], [0.811, 6.047, 8.35], [7.326, 1.817, 5.385], [8.248, 7.344, 11.125], [3.865, 6.798, 12.164], [4.421, 10.027, 10.742], [7.074, 9.827, 12.499], [1.43, 6.865, 7.098], [5.269, 4.752, 16.386], [1.761, 5.754, 5.947], [7.299, 4.509, 11.124], [0.547, 3.998, 9.909], [8.563, 4.352, 5.114], [0.065, 7.542, 17.671], [5.712, 1.647, 7.498], [3.808, 4.199, 13.243], [5.797, 2.002, 5.927], [9.799, 7.022, 11.39], [2.737, 7.598, 7.728], [9.898, 2.016, 5.419], [7.479, 3.97, 21.955], [8.953, 10.969, 23.339], [8.549, 4.674, 19.085], [8.954, 3.969, 23.339], [1.115, 9.219, 22.236], [0.885, 2.061, 20.15], [-0.252, 5.717, 23.707], [2.228, 7.469, 21.952], [7.011, 10.121, 14.054], [4.949, 7.471, 21.758], [7.807, 2.22, 23.768], [2.556, 5.719, 23.766], [7.477, 7.472, 21.956], [2.656, 2.269, 16.353], [7.301, 9.298, 18.531], [4.5, 7.58, 19.786], [-0.252, 9.22, 23.71], [0.861, 10.812, 17.918], [4.948, 10.969, 21.758], [4.702, 0.625, 19.755], [4.998, 3.319, 17.744], [-0.34, 7.602, 19.574], [-0.298, 3.968, 21.751], [4.997, 2.218, 23.715], [2.231, 3.969, 21.951], [7.808, 9.221, 23.768], [3.702, 3.968, 23.342], [8.975, 2.249, 19.64], [6.366, 2.22, 22.243], [2.555, 2.22, 23.765], [7.209, 8.933, 16.464], [0.045, 3.193, 17.47], [6.367, 5.72, 22.242], [8.555, 10.918, 17.85], [8.106, 10.666, 15.667], [3.954, 3.9, 19.52], [-0.301, 10.968, 21.752], [4.678, 10.138, 15.84], [-0.3, 7.47, 21.753], [7.809, 5.722, 23.767], [0.669, 1.281, 15.986], [6.364, 9.22, 22.245], [1.118, 5.717, 22.236], [6.827, 1.655, 16.195], [1.752, 4.116, 16.632], [-0.456, 11.031, 19.561], [5.425, 6.266, 15.465], [3.699, 10.968, 23.342], [2.582, 8.591, 17.452], [3.519, 2.142, 20.137], [0.463, 5.776, 20.042], [5.333, 8.216, 16.107], [1.116, 2.219, 22.236], [8.953, 7.47, 23.339], [3.452, 9.337, 19.889], [4.997, 5.718, 23.712], [8.891, 9.336, 19.817], [3.7, 7.468, 23.342], [4.952, 3.968, 21.758], [4.644, 1.632, 16.238], [4.426, 1.472, 14.162], [6.063, 9.164, 20.153], [2.555, 9.219, 23.764], [0.946, 9.227, 19.931], [-0.252, 2.22, 23.707], [2.111, 4.056, 18.672], [5.44, 7.816, 18.01], [6.653, 5.074, 17.278], [0.124, 3.772, 19.449], [2.227, 10.969, 21.952], [7.476, 10.97, 21.955], [4.996, 9.219, 23.717], [3.447, 11.007, 18.024], [1.103, 2.654, 12.144], [9.384, 1.625, 14.903], [0.8, 8.115, 15.807], [9.964, 9.86, 15.827], [3.615, 5.894, 19.787], [7.827, 8.459, 12.208], [3.364, 5.992, 14.199], [3.448, 10.068, 13.778], [4.29, 8.81, 9.668], [5.549, 3.613, 15.255], [9.918, 3.287, 13.43], [1.466, 5.928, 15.588], [8.157, 7.281, 18.695], [7.333, 2.367, 18.273], [6.228, 5.85, 20.016], [6.148, 2.202, 20.08], [7.844, 3.643, 12.409], [3.578, 8.079, 14.822], [1.774, 10.498, 14.96], [0.864, 3.178, 14.973], [5.465, 3.077, 13.02], [6.004, 10.916, 18.231], [2.315, 9.823, 18.506], [7.359, 5.763, 18.724]]}, "run_times": ["melt and quench of 2 cells with the learned potential PET-MAD, 64 runs (169 atoms): 2,076 to 7,426 s each on 4 vCPUs (AMD EPYC, Intel Xeon).", "r²SCAN relaxation, 126 runs (169 atoms): 527 to 4,284 s each on 16 vCPUs (AMD EPYC, Intel Xeon).", "HSE06 single point, 4 runs (169 atoms): 1,064 to 1,341 s each on 16 vCPUs (AMD EPYC, Intel Xeon).", "r²SCAN relaxation, with no result as it passed its time limit: 21,604 s on 16 vCPUs (Intel Xeon)."]}